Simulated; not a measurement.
{"formula": "NiO", "space_group": "Fm-3m", "property": "relaxed structure and ground state", "method": {"name": "r²SCAN+D3", "program": "dft", "in_general": "The crystal is relaxed with density functional theory in a plane-wave PAW code, using r²SCAN+D3, with spin. That is r²SCAN, a meta-GGA functional, with the D3(BJ) correction for dispersion forces. DFT starts from a learned potential's guess (PET-MAD or PET-OMat) where that lies near the starting structure, and from the starting structure too where the guess goes far. A few collinear magnetic orders are tried wherever a moment survives, and the relaxation keeps the starting symmetry unless such an order lowers it. All this is at 0 K, for perfectly ordered crystals, without zero-point energy, spin–orbit coupling or a Hubbard U. D3 adds an attraction between pairs of atoms, whose strength goes by their elements and their numbers of neighbours. It is used with Becke–Johnson damping and without its three-body term. D4 has one, but its pair terms differ too, since they depend on charges and have other fitted numbers. In the binding between layers, chains or molecules, that difference outweighed the triples in about half of 38 crystals that we compared. For some elements the pairs' strength can change abruptly with the number of neighbours, which put steps of up to 75 meV per atom in the energies of their measured crystals as we scaled the cells. Such steps turned up with Cr, Mn, Fe, Co, Ni, Ge, Mo, Tc, Ru, Pd, In, Sn, W, Re, Tl and Pb, though seldom with some of them."}, "notes": ["The dispersion term of r²SCAN+D3 can change abruptly with an atom's number of neighbours. As we scaled measured crystals' cells, this put steps of up to 15 meV per atom in the energies of some with Ni. We didn't check this crystal or its elements' references for such a step. One could make its cell and energy wrong."], "caution": "Some of these results are doubtful; see the notes after them.", "structure": {"cell": {"a": 4.154}, "sites": [["Ni", "4a", 0, 0, 0], ["O", "4b", 0.5, 0.5, 0.5]], "relaxed_in": "r²SCAN+D3", "starting_structure": "a measured one from the Crystallography Open Database", "before_relaxation": {"space_group": "Fm-3m", "cell": {"a": 4.177}, "sites": [["Ni", "4a", 0, 0, 0], ["O", "4b", 0.5, 0.5, 0.5]]}}, "values": {"volume_Å3_per_atom": 8.96, "density_g_per_cm3": 6.92, "formation_energy_eV_per_atom": -1.181, "band_gap_eV": 2.37, "least_direct_gap_eV": 2.6, "magnetic_order": "antiferromagnetic", "net_spin_moment_μB_per_formula_unit": 0.0, "largest_atomic_spin_moment_μB": 1.57}, "measured": ["Measured at an unlisted temperature: a = 4.177 Å (Malingowski et al., Inorganic Chemistry, 2012; COD 4329325). The relaxed volume is 1.6% smaller."], "notes_on_the_results": {"notes": ["Relaxed NiO: space group Fm-3m, 2 atoms in the primitive cell, 8.96 Å³ per atom, 6.92 g/cm³", "Neighbours: Ni has 6 O at 2.08 Å [NiO₆ octahedron]. O has 6 Ni at 2.08 Å. The shortest Ni–Ni distance is 2.94 Å.", "Formation energy: −1.181 eV per atom, from ferromagnetic fcc Ni (space group Fm-3m) and O₂ molecules.", "D3's coefficients for Ni aren't steady in this crystal. As its lengths go from 85% to 102%, their change moves D3's energy by 12.1 meV per atom, by the program s-dftd3. In our tests of HSE06+D3, crystals in which it moved by over 8 meV per atom typically came out 2% larger in volume than in r²SCAN+rVV10, and others 3% smaller. So this cell and its energy may be false.", "Magnetism: antiferromagnetic, with no net moment. Spins are opposed in half of the Ni–Ni pairs at 2.94 Å and in all at 4.15 Å. The spins form alternating (111) layers, 2.4 Å apart. The pairs that O bridges at over 140° are Ni–O–Ni at 4.15 Å (180°), all opposed. The moments within atomic spheres, whose radii are about 0.4 of each atom's shortest bond and so grow with it, are Ni ±1.57 μB.", "This is the lowest state found from seven collinear starts. On the structure relaxed from parallel spins, rougher runs with fewer k-points give the states these energies in meV per Ni, by the share of Ni–Ni pairs that are opposed: this order (half at 2.95 Å and all at 4.18 Å), −168; 1/4 at 2.95 Å and half at 4.18 Å, −93; 1/3 at 2.95 Å and 1/3 at 4.18 Å, −56; 2/3 at 2.95 Å and 1/3 at 4.18 Å, −44; parallel, 0. With each relaxed and with the full k-points, this state lies 171 meV per Ni below parallel spins. The list leaves out further states, from +27 up.", "This order strains the crystal by up to 0.3%, which is averaged out in the structure above.", "Band gap (r²SCAN+D3): 2.37 eV, indirect. The least direct gap is 2.60 eV. That is in the zone of the magnetic cell, which is twice as large as the crystal's primitive cell and folds its bands."], "on_the_method": {"caveats": ["D3's coefficients for Ni aren't steady in this crystal. As its lengths go from 85% to 102%, their change moves D3's energy by 12.1 meV per atom, by the program s-dftd3. In our tests of HSE06+D3, crystals in which it moved by over 8 meV per atom typically came out 2% larger in volume than in r²SCAN+rVV10, and others 3% smaller. So this cell and its energy may be false.", "D3's coefficients change steeply with this crystal's size, which may have given it a false cell, energy, modulus or magnetic order."]}}, "run_times": {"this_calculation": ["r²SCAN+D3 single point, 13 runs: from 2 s (2 atoms, 9×9×9 k-mesh, light settings) to 15 s (8 atoms, 256 k-points, spin-polarised, light settings) on 4 vCPUs (Intel Xeon), summing to 77 s.", "r²SCAN+D3 relaxation, 2 runs (spin-polarised): 5 s (2 atoms, 10×10×10 k-mesh, 4 steps) and 12 s (4 atoms, 256 k-points, 5 steps) on 4 vCPUs (Intel Xeon).", "r²SCAN+D3 single point with band energies, 3 runs (4 atoms, 1,323 k-points, spin-polarised): from 8 s (bands at 156 k-points) to 11 s (bands at 11 k-points) on 4 vCPUs (Intel Xeon), summing to 29 s.", "s-dftd3, D3 dispersion energies at several volumes (2 atoms): 1 s on 4 vCPUs (AMD EPYC).", "Together these used 8.3 vCPU-minutes."]}}